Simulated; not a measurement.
{"formula": "CaIr4As12", "space_group": "Im-3", "property": "electric field gradients and quadrupole couplings", "method": {"name": "r²SCAN", "program": "dft", "known_error": "These runs use's own PAW data, which differ from the ground state's."}, "notes": ["The gradients are for atoms at rest. Vzz is the tensor's principal value of largest size. A coupling is the size of eQVzz/h, for the isotope's tabulated quadrupole moment Q (Stone, IAEA, INDC(NDS)-0833, 2021).", "Spin–orbit coupling is left out, which can move the gradients at and beside Ir. In our tests it moved some heavy elements' by next to nothing, and Bi's in Bi₂Se₃ by over half."], "caution": "Some of these results are doubtful; see the notes after them.", "structure": {"cell": {"a": 8.6}, "sites": [["Ca", "2a", 0, 0, 0], ["Ir", "8c", 0.25, 0.25, 0.25], ["As", "24g", 0, 0.1449, 0.3452]], "relaxed_in": "r²SCAN", "starting_structure": "a calculated one from the Alexandria database"}, "values": {"sites": {"Ca": {"Vzz_1e21_V_per_m2": 0.0}, "Ir": {"Vzz_1e21_V_per_m2": -0.81, "asymmetry": 0.0, "Vzz_axis": "along ⟨111⟩", "isotope": "191Ir", "quadrupole_coupling_size_MHz": 16.0, "highest_NQR_line_MHz": 8.0}, "As": {"Vzz_1e21_V_per_m2": -11.1, "asymmetry": 0.45, "isotope": "75As", "quadrupole_coupling_size_MHz": 83.2, "highest_NQR_line_MHz": 43.0}}}, "ground_state": {"method": "r²SCAN", "program": "dft", "energy_above_hull_meV_per_atom": 76, "magnetic_order": "none"}, "notes_on_the_results": {"notes": ["Among the atoms of Ir, Vzz lies along 4 different directions.", "By Löwdin's projections in the DFT code, Ir's d orbitals hold 7.99 electrons, and dxy + dx²−y² − (dxz + dyz)/2 − dz² is −0.06, with z along the axis of Vzz. These counts move charge from anions to cations, so they compare only between sites with like neighbours, and to about 0.03 electron. A positive imbalance makes Vzz more positive, but uneven p orbitals, which aren't counted, often outweigh it.", "The gradient at Ir is less sure than the known error says.", "At As, a coarser mesh of k-points may change the gradient by up to a quarter, or by 0.04 × 10²¹ V/m² where it is small."]}, "run_times": {"this_property": ["r²SCAN single point with electric field gradients (17 atoms, 9×9×9 k-mesh): 34 s on 4 vCPUs (Intel Xeon).", "r²SCAN single point with electric field gradients on a coarser k-mesh as a check (17 atoms, 256 k-points): 50 s on 4 vCPUs (Intel Xeon).", "r²SCAN single point (17 atoms, 256 k-points): 43 s on 4 vCPUs (Intel Xeon).", "Together these used 8.5 vCPU-minutes."]}}